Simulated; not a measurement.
{"formula": "VNiAs2", "space_group": "Pnma", "property": "Bader charges", "method": {"name": "r²SCAN, with Bader's analysis of the density", "program": "our DFT code", "known_error": "In our tests on over 100 crystals, our DFT code's and VASP's mean charges of an element differed by 0.01 e in the median, and by about 0.3 e at most, in perchlorates, where our DFT code's match a calculation with all the electrons."}, "notes": ["Sites are numbered by element in the order of the structure's list, and are given only where an element's atoms differ by 0.05 e or more.", "A Bader charge is not an oxidation state: in a salt it's usually smaller, and in an alloy it also counts how the atoms share the space.", "Our own script averages the atoms' charges, and gives any maximum of the density on a bond between two like atoms of a non-metal or metalloid to those atoms.", "Electrons between the atoms, as in an electride, count as an atom's unless the density has a maximum there."], "structure": {"cell": {"a": 5.485, "b": 3.377, "c": 12.166}, "sites": [["V", "4c", 0.0043, 0.25, 0.1707], ["Ni", "4c", 0.0103, 0.25, 0.4115], ["As", "4c", 0.1623, 0.25, 0.6974], ["As", "4c", 0.1898, 0.25, 0.9609]], "relaxed_in": "r²SCAN", "starting_structure": "a calculated one from the Alexandria database"}, "values": {"mean_charges_e": {"V": 1.12, "Ni": 0.04, "As": -0.58}, "charges_of_unlike_sites_e": {"As1": -0.68, "As2": -0.49}, "mean_basin_volumes_Å3": {"V": 10.0, "Ni": 11.4, "As": 17.5}}, "ground_state": {"method": "r²SCAN", "program": "our DFT code", "energy_above_hull_meV_per_atom": 68, "magnetic_order": "none"}, "run_times": {"this_property": ["Our DFT code, r²SCAN single point with Bader charges (16 atoms, 396 k-points): 38 s on 16 vCPUs (Intel Xeon)."]}}